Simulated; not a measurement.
{"formula": "Cd4Al6MoO16", "space_group": "I-43m", "property": "piezoelectric response", "method": {"name": "r²SCAN, from the Berry phases and stresses of strained cells, the Born charges and the vibrations at Γ, at 0 K", "program": "dft", "known_error": "In our tests of r²SCAN on three crystals like wurtzite, d₃₃ was 2 to 20% from the measured one, and a soft crystal's coefficients, or those whose electrons' and atoms' parts largely cancel, can be much further off."}, "notes": ["The remaining notes are on the crystal's structure and ground state.", "In a wide-gap oxide of Ti, V, Nb, Ta, Mo or W, the gap in r²SCAN is typically 0 to 15% below the measured edge of absorption, by our tests."], "structure": {"cell": {"a": 9.209}, "sites": [["Cd", "8c", 0.2504, 0.2504, 0.2504], ["Al", "12d", 0.25, 0.5, 0], ["Mo", "2a", 0, 0, 0], ["O", "8c", 0.1105, 0.1105, 0.1105], ["O", "24g", 0.1444, 0.1444, 0.5658]], "relaxed_in": "r²SCAN", "starting_structure": "a calculated one from the Materials Cloud three-dimensional crystals database, as copied in the data set Massive Atomic Diversity"}, "values": {"largest_longitudinal_e_C_per_m2": null, "largest_longitudinal_d_pC_per_N": null, "largest_shear_d_pC_per_N": null, "size_of_hydrostatic_d_pC_per_N": null, "largest_longitudinal_g_mV_m_per_N": null, "largest_thickness_coupling_k2_percent": null, "largest_shear_thickness_coupling_k2_percent": null, "largest_clamped_film_e31f_C_per_m2": null, "largest_harvesting_figure_GPa": null, "e_C_per_m2": null, "d_pC_per_N": null}, "ground_state": {"method": "r²SCAN", "program": "dft", "energy_above_hull_meV_per_atom": 39, "magnetic_order": "none"}, "notes_on_the_results": {"notes": ["No reliable coefficients were found. The lowest vibration at Γ has a frequency of 22i cm⁻¹, which is within its error of zero, so the calculation can't tell whether the crystal would distort. That vibration's kinetic energy is 92% O."]}, "run_times": {"this_property": ["r²SCAN DFPT Γ-point phonons, permittivity and Born charges with their ground state (27 atoms, 3×3×3 k-mesh, further k-points of its own for the field's response): 53 s on 16 vCPUs (AMD EPYC)."]}}